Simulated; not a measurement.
{"formula": "Gd2Sn2O7", "space_group": "Fd-3m", "property": "barrier to an ion's migration", "of": {"ion": "Gd", "charge": 3, "mechanism": "vacancy", "path": "the easiest"}, "method": {"name": "HSE06 in a supercell, on paths from nudged elastic bands in the learned potential PET-OMat", "program": "The DFT code, with UPET 0.3.1 and ASE 3.30 for the paths", "known_error": "In our tests on 21 barriers of charged defects in insulators, nearly all of them vacancies, HSE06 missed the measured one by 0.16 eV on average and was too low in 17, where r²SCAN missed by 0.13 eV; none of those had a charge of over 2, for which supercells err more; the highest of those barriers is about 2.7 eV; none of those tests was on a magnet."}, "notes": ["The barrier is the least energy, above the lowest form of one isolated vacancy, at which the hops that were found join into an endless path. The energy to make the vacancy, its binding to other defects, and zero-point motion are left out.", "The potential's own values and the size corrections come from structures that the learned potential PET-OMat relaxed and DFT didn't. The potential was trained on PBE, and has no notion of charge.", "Each energy has its own size correction, for the strain between the defect and its periodic copies, which the potential finds in a cell of 176 atoms. By a sum over point charges, the charge's interaction with its copies makes the barrier too high by about 0.9 eV divided by the static permittivity, which wasn't calculated.", "HSE06 samples the supercell's whole zone with one special k-point.", "The search follows a limited number of forms and hops, and can miss a lower path.", "Fixed settings of the search for hops, unless a run says otherwise: BFGS relaxes the defect's forms to 0.015 eV/Å or for 150 steps, whichever comes first. A band starts with 5 to 9 images between its ends, and has springs of 1 eV/Å² and the improved tangent. FIRE moves it to 0.3 eV/Å or for 25 steps, and then, with its top image climbing and looser limits for the others, to 0.04 eV/Å or for 80 steps. A band that passes a resting place is split there. A top image that hasn't settled is then moved on its own, by BFGS. A hop is given up if its ends relax to other places, if over 0.12 eV/Å is left on its top image, or if an atom jumps over 2.2 Å between images. In a larger cell BFGS relaxes each form and saddle to 0.01 eV/Å or for 110 steps, with a saddle kept from moving along its band. Any band still running 120 minutes into the search is stopped, and so is any relaxation at 180 minutes.", "Fixed settings of DFT's correction of a hop: it takes up to 10 quasi-Newton steps, which start from the potential's force constants and move no atom over 0.2 Å. They end once the next is predicted to change the energy by under 0.02 eV, or 0.06 after the last that is allowed, and that change is added. A saddle whose first forces reach 0.15 eV/Å (rms) is also tested by a step off it, if any step is left. HSE06 takes its own such steps after the semilocal functional's, from that one's geometry and force constants wherever it has settled the cell.", "The values leave out spin–orbit coupling.", "The remaining notes are on the crystal's structure and ground state.", "The gap in r²SCAN is typically 20 to 30% too narrow, by our tests.", "r²SCAN can choose the wrong magnetic order, or give one to a crystal that really has none."], "caution": "Some of these results are doubtful; see the notes after them.", "values": {"barrier_eV": 2.79, "path_crosses_the_crystal": "in all three directions", "hops_calculated_in_DFT": [{"between": "two Gd sites", "length_Å": 3.7, "direction": "along ⟨110⟩", "saddle_above_the_lowest_form_eV": 2.79}], "neighbours_of_the_moving_ion": {"at_the_limiting_saddle": "4 O at 2.07 to 2.30 Å, 3 more O at 2.78 to 2.90 Å and 3 Sn at 2.91 to 3.35 Å", "nearest_other_atom_there": "Gd at 3.20 Å", "nearest_O_there_had_they_not_moved": "1.77 to 2.27 Å", "nearest_O_when_it_is_on_its_lattice_site": "8 at 2.27 to 2.53 Å"}, "size_correction_in_the_barrier_eV": -0.04, "by_the_learned_potential_alone": {"barrier_eV": 2.91, "energies_along_the_limiting_hop_without_size_correction_eV": [0.0, 0.41, 1.72, 2.81, 2.96, 2.83, 1.79, 0.44, 0.01], "limiting_hop_bows_by_Å": 0.9}}, "structure": {"origin_choice": 2, "cell": {"a": 10.478}, "sites": [["Gd", "16c", 0, 0, 0], ["Sn", "16d", 0.5, 0.5, 0.5], ["O", "8a", 0.125, 0.125, 0.125], ["O", "48f", 0.4144, 0.125, 0.125]], "relaxed_in": "r²SCAN", "starting_structure": "a calculated one from the Materials Project"}, "ground_state": {"method": "r²SCAN", "program": "dft", "energy_above_hull_meV_per_atom": 0, "magnetic_order": "antiferromagnetic"}, "notes_on_the_results": {"notes": ["The supercell has 88 atoms and repeats every 10.5 Å, with the crystal's lattice held. The vacancy is made by removing Gd³⁺, against a uniform background charge, so no polaron goes with it. A real vacancy may take a lower charge than that. The lattice is r²SCAN's, and HSE06's own could give another barrier. The potential has no notion of charge, so its own energies may be those of another charge.", "For comparison, r²SCAN by the DFT code puts the limiting saddle 2.91 eV above the same form of the vacancy, with the same correction for the cell's size, where HSE06 has 2.79. The semilocal functional's forces were already small for the vacancy, which it left as the potential had relaxed it.", "The supercell's net moment is 7.0 μB with the vacancy at rest, and 7.0 at the saddle, where the moving Gd has 6.8. Each was started from one pattern of spins, and other states of the spins or orbitals, which weren't searched, could shift the barrier. Hops that differ only in the spins of their two sites count as one, so another of them may be lower.", "On the vacancy as the potential had relaxed it, HSE06 found forces of 0.10 eV/Å (rms), and took 1 step, which moved atoms by up to 0.04 Å. On the saddle as r²SCAN had relaxed it, HSE06 found forces of 0.08 eV/Å (rms), and took 1 step, which moved atoms by up to 0.09 Å.", "For such a defect a potential can be much farther from DFT than for a simple ion in a salt. To the potential this lattice is squeezed, with a mean pressure of 5.1 GPa, which can shift its own values. PET-OMat takes no spins as input, and learned mostly from parallel ones.", "In the supercell the potential has 2.96 eV for the saddle that limits its own easiest path, and on the same structures, with no atom moved, a second potential, MACE-MPA-0, has 3.08 eV."]}, "run_times": {"this_property": ["PBEsol+U single point (22 atoms, 2×2×2 k-mesh, spin-polarised): 13 s on 4 vCPUs (AMD EPYC).", "HSE06 single point, 6 runs (spin-polarised): from 63 s (22 atoms, 2×2×2 k-mesh) to 15 min (87 atoms, 1 k-point, charged cell) on 16 vCPUs (AMD EPYC), summing to 57 min.", "r²SCAN single point (22 atoms, 2×2×2 k-mesh, spin-polarised): 16 s on 4 vCPUs (AMD EPYC).", "r²SCAN single point, 3 runs (87 atoms, 1 k-point, spin-polarised, charged cell): 22 to 25 s each on 16 vCPUs (AMD EPYC), summing to 72 s.", "The learned potential PET-OMat, relaxations and nudged elastic bands for a vacancy's hops (87 atoms, at least 1 path, minima and saddles relaxed again with 175 atoms): 90 s on 16 vCPUs (Intel Xeon).", "The learned potential PET-OMat, finite-difference Hessian to precondition DFT's steps, 2 runs (87 atoms): 78 s each on 4 vCPUs (AMD EPYC).", "Together these used 16 vCPU-hours."]}}